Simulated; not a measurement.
{"material": "GaN with Sb on 25% of the cation sites, stress-free", "series": ["GaN with 12 X on cation sites, in a cell of 48 formula units, stress-free: the element X changes", "GaN with n Sb on cation sites, in a cell of 48 formula units, stress-free: the number n changes"], "method": "Plane-wave PAW DFT in our DFT code, with static nuclei, in a neutral periodic cell of 48 formula units, Ga36Sb12N48. Structures were searched with the learned potential PET-MAD, which also proposed the steps, and relaxed on r²SCAN+rVV10's forces at the k-point (¼, ¼, ¼). Values in r²SCAN, PBEsol and LDA are each relaxed again in that functional, on its own lattice, and HSE06's are single points on the r²SCAN+rVV10 structures. Energies, gaps and charges are taken on four k-points that include Γ, after a search for lower electronic states, which also tries spin in the main method, and in the others if the gap is narrow. A gap is between the last filled and the first empty level there, a defect's included. The smooth cutoff is centred at 570 eV, or 510 eV in HSE06. The cell's size and c/a are free, and it keeps its hexagonal shape. The cations are in one fixed quasi-random arrangement. Coordinations are Hoppe's effective ones, with their weighted bond lengths. The dopants' and vacancies' sites aren't searched again in the reversed state, so it can differ in energy. Uniform reversal is a climbing elastic band on which the columns of atoms along c are held in step. The atoms are otherwise free. A barrier is its top over the starting state. That top wasn't tested for a second unstable direction, so a lower way may lie beside it. The polarisation is half the charge that a reversal moves along c, by Berry phases. Those phases, and the images' and the reversed state's energies, are at (¼, ¼, ¼). The steepest slope is the field along c at which the band's own path would run downhill throughout. Nothing is relaxed in a field, so it only estimates the intrinsic coercive field. Real films switch by nuclei and moving walls, at lower fields. The free path holds no atoms, and its barrier depends on the cell's size. It was searched with PET-MAD, on which its way between the saddles rests. The other methods have only the saddle that is highest in the main one.", "known_errors": ["The checks against measurements give mean differences, for r²SCAN+rVV10 unless another method is named. Our marks were set beforehand. A value's is in brackets, and changes between compositions or stresses have to be within 50% of their size, with 80% going the right way.", "The polarisation, against the remanent one of AlScN, AlBN, AlYN, AlGdN, GaScN and ZnMgO films: 7% off on 15 values (mark 10%); the changes are 37% off; 6 of 6 go the right way. This met our marks.", "The steepest slope of a uniform reversal's energy against its polarisation, in stress-free cells, against alloy films' coercive fields: 4.0 times as large on 9 values (mark 50%). This missed our marks. In clamped AlScN it's 6 times. Films switch by nuclei and moving walls.", "That slope's relative changes, against those of coercive fields: the changes are 39% off; 12 of 14 go the right way. This met our marks.", "Barriers have no measured values. Other dopants weren't checked, nor the effects of vacancies.", "VASP's r²SCAN+rVV10 differs by 1% on 6 barriers (of 228 meV per formula unit on average).", "In undoped crystals, on 24 barriers (of 409 meV per formula unit on average), the differences from the RPA are 3% for r²SCAN+rVV10, 4% for r²SCAN, 8% for PBEsol, 4% for LDA and 2% for HSE06.", "The free path is searched twice, the second time harder, and the lower sound one is kept. ", "Our DFT code warns that the Berry phases' mesh is coarse, but 2×2×4 k-points changed 7 polarisations by 0.2% at most.", "Another quasi-random arrangement of the dopants changed 12 uniform barriers by 4% on average, and 19 meV per formula unit at most."], "doubts": ["Some of these results are doubtful; see the notes after them."], "starting_state": {"r²SCAN+rVV10": {"a_A": 3.311, "c_A": 5.298, "c_over_a": 1.6, "mean_u": 0.3782, "least_and_most_buckling_of_a_column_A": [0.05, 0.95], "volume_per_cation_site_A3": 25.15, "by_element": {"Ga": {"coordination": 4.0, "bond_A": 1.965, "bader_charge_e": 1.65}, "Sb": {"coordination": 3.2, "bond_A": 2.13, "bader_charge_e": 1.51}, "N": {"coordination": 3.7, "bond_A": 1.989, "bader_charge_e": -1.61}}}, "gap_eV": {"r²SCAN+rVV10": 0.75, "HSE06": 1.2}}, "uniform_reversal": {"by the layered hexagonal structure": {"motion": "Each buckled layer flattens, and buckles the other way.", "barrier_meV_per_formula_unit": {"r²SCAN+rVV10": 429.1, "r²SCAN": 424.8, "PBEsol": 398.5, "LDA": 414.6, "HSE06": 424.2}, "polarisation_uC_per_cm2": {"r²SCAN+rVV10": 124.0, "LDA": 125.2}, "no_polarisation": {"r²SCAN": "The gap falls under 0.15 eV on this route.", "PBEsol": "The gap falls under 0.15 eV on this route."}, "reversed_state's_energy_meV_per_formula_unit": {"r²SCAN+rVV10": 42.9, "r²SCAN": 40.1, "PBEsol": 37.7, "LDA": 38.2}, "no_field": "In r²SCAN+rVV10 and LDA the band takes another way, or is too irregular for one.", "r²SCAN+rVV10": {"anions'_mean_travel_against_the_cations_A": 1.357, "effective_charge_of_an_anion_over_that_travel_e": -2.87, "images": {"charge_switched_uC_per_cm2": [0.0, -0.6, -2.6, -8.0, -6.8, -4.0, 1.5, 14.0, 40.9, 83.3, 130.5, 174.1, 211.9, 234.5, 244.4, 251.4, 256.1, 248.6, 246.1, 248.0], "energy_meV_per_formula_unit": [0.0, 7.3, 48.6, 54.7, 61.0, 85.7, 131.9, 200.0, 293.5, 389.4, 429.0, 393.9, 300.1, 202.4, 122.7, 86.6, 82.2, 76.0, 65.1, 42.9], "largest_force_left_eV_per_A": 1.24}}, "top": {"r²SCAN+rVV10": {"a_A": 3.526, "c_A": 4.763, "c_over_a": 1.351, "mean_u": 0.5148, "least_and_most_buckling_of_a_column_A": [-0.6, -0.01], "volume_per_cation_site_A3": 25.63, "by_element": {"Ga": {"coordination": 3.6, "bond_A": 1.96, "bader_charge_e": 1.65}, "Sb": {"coordination": 3.1, "bond_A": 2.148, "bader_charge_e": 1.49}, "N": {"coordination": 3.4, "bond_A": 1.984, "bader_charge_e": -1.61}}}, "gap_eV": {"r²SCAN+rVV10": 0.6, "HSE06": 1.06}}}}, "lowest_free_path_found": {"search": "PET-MAD relaxed 10 paths, towards 1 reversed state. The one that was kept, by its r²SCAN+rVV10 top, began as the route by the layered hexagonal structure, taken by single columns. It has 4 high summits in PET-MAD, of which r²SCAN+rVV10 refined 2.", "barrier_meV_per_formula_unit": {"r²SCAN+rVV10": 47.1, "HSE06": 41.6}, "PET-MAD": {"deepest_well_on_the_way_under_both_polar_states_meV_per_formula_unit": 43}, "r²SCAN+rVV10": {"barrier_eV_per_cell": 2.26, "barrier_over_the_lowest_uniform_one": 0.11, "columns_at_the_top": {"under a fifth of the way": 1, "on their way": 0, "over four fifths of the way": 23}}, "top": {"r²SCAN+rVV10": {"a_A": 3.308, "c_A": 5.387, "c_over_a": 1.629, "mean_u": 0.6287, "least_and_most_buckling_of_a_column_A": [-1.1, 0.22], "volume_per_cation_site_A3": 25.52, "by_element": {"Ga": {"coordination": 3.9, "bond_A": 1.968, "bader_charge_e": 1.63}, "Sb": {"coordination": 3.3, "bond_A": 2.14, "bader_charge_e": 1.46}, "N": {"coordination": 3.6, "bond_A": 1.989, "bader_charge_e": -1.59}}}, "gap_eV": {"r²SCAN+rVV10": 0.66, "HSE06": 1.18}}}, "changes": {"from": "GaN, stress-free", "the barrier to uniform reversal by the layered hexagonal structure, in meV per formula unit": {"r²SCAN+rVV10": -61.1, "r²SCAN": -70.6, "PBEsol": -69.6, "LDA": -72.4, "HSE06": -65.5, "methods_agree_on_the_sign": "yes"}, "the barrier on the lowest free path found, in meV per formula unit": {"r²SCAN+rVV10": -79.1, "HSE06": -74.8, "methods_agree_on_the_sign": "yes among these, but there is no value in r²SCAN, PBEsol and LDA"}, "the polarisation that reverses by the layered hexagonal structure, in μC/cm²": {"r²SCAN+rVV10": -10.2, "LDA": -11.4, "methods_agree_on_the_sign": "yes among these, but there is no value in r²SCAN and PBEsol"}}, "r²SCAN+rVV10_structure_at_the_top_by_the_layered_hexagonal_structure": {"cell_A": [[10.577, 0.0, 0.0], [0.0, 12.213, 0.0], [0.0, 0.0, 9.525]], "fractional_positions": {"Ga": "0.9770 0.0210 0.9674; 0.1477 0.2674 0.9659; 0.9981 0.1629 0.2309; 0.1786 0.3885 0.2124; 0.9695 0.0102 0.4668; 0.1633 0.2529 0.4560; 0.9962 0.1778 0.6993; 0.1489 0.4295 0.7053; 0.0112 0.5194 0.9999; 0.9813 0.6957 0.2172; 0.1232 0.9282 0.2423; 0.0166 0.5216 0.4292; 0.1319 0.7743 0.5066; 0.9719 0.6680 0.7122; 0.1258 0.9374 0.7054; 0.3559 0.1827 0.2488; 0.5473 0.3849 0.2212; 0.5249 0.2379 0.4859; 0.3592 0.4783 0.0047; 0.5252 0.7037 0.9491; 0.5077 0.9264 0.1938; 0.4628 0.7753 0.4642; 0.4678 0.8719 0.7184; 0.8510 0.2680 0.9587; 0.6779 0.1469 0.2154; 0.6655 0.9999 0.5094; 0.8384 0.2453 0.4649; 0.7034 0.1749 0.7091; 0.8641 0.4220 0.6966; 0.6993 0.4938 0.9605; 0.8234 0.7511 0.9435; 0.8189 0.9191 0.2121; 0.7041 0.4869 0.4561; 0.8340 0.7565 0.4771; 0.6727 0.6582 0.6708; 0.8378 0.9193 0.7186", "Sb": "0.1518 0.7695 0.9336; 0.3113 0.0093 0.9591; 0.5273 0.2437 0.9441; 0.3211 0.0038 0.4940; 0.2995 0.2057 0.7781; 0.5297 0.4317 0.7054; 0.2970 0.6921 0.2369; 0.3602 0.4911 0.4105; 0.3223 0.6454 0.7149; 0.6445 0.9897 0.9326; 0.8802 0.3961 0.2228; 0.6604 0.6571 0.2333", "N": "0.9706 0.0053 0.2081; 0.1755 0.2286 0.2459; 0.9987 0.1641 0.4580; 0.1692 0.4230 0.4167; 0.9817 0.0253 0.7348; 0.1369 0.2735 0.6773; 0.9971 0.1824 0.9793; 0.1655 0.4254 0.0102; 0.9961 0.5453 0.2186; 0.1309 0.7778 0.2212; 0.9921 0.6763 0.4794; 0.1238 0.9329 0.4807; 0.0051 0.5135 0.7162; 0.0868 0.7879 0.7254; 0.9851 0.6760 0.9564; 0.1333 0.9418 0.9765; 0.2835 0.9833 0.2830; 0.5286 0.2312 0.2309; 0.3503 0.1733 0.4642; 0.5389 0.3972 0.4600; 0.3056 0.9475 0.6926; 0.5575 0.2665 0.7203; 0.3686 0.0299 0.1883; 0.5390 0.4114 0.9721; 0.3690 0.4240 0.2122; 0.4608 0.7878 0.2598; 0.2930 0.7174 0.4773; 0.5027 0.9274 0.5216; 0.3115 0.4781 0.7239; 0.5025 0.7143 0.6578; 0.3786 0.6289 0.9798; 0.5296 0.8521 0.9065; 0.6641 0.9916 0.2282; 0.8278 0.2256 0.2420; 0.6813 0.1578 0.4896; 0.8677 0.4130 0.4549; 0.6903 0.0156 0.7210; 0.8507 0.2654 0.6955; 0.7052 0.1854 0.9615; 0.8599 0.4242 0.9671; 0.7019 0.4720 0.2309; 0.8202 0.7636 0.2186; 0.6963 0.6505 0.4530; 0.8250 0.9175 0.4868; 0.7132 0.5036 0.6929; 0.8136 0.7542 0.7088; 0.6897 0.6474 0.9593; 0.8261 0.9145 0.9517"}}, "notes_on_the_results": {"doubts": ["In images of the route by the layered hexagonal structure, our DFT code warned of lower_state_not_reached.", "r²SCAN+rVV10 found no saddle near the free path's top, which was only relaxed across PET-MAD's path, and wasn't relaxed in other functionals."]}, "run_times": ["one route's r²SCAN+rVV10 relaxations and elastic bands in our DFT code, with starts and steps from PET-MAD (96 atoms): 13,270 s on 8 vCPUs (Intel Xeon).", "a search for paths with PET-MAD, and its r²SCAN+rVV10 saddles in our DFT code, 2 runs (96 atoms): 2,452 to 5,675 s each on 16 vCPUs (AMD EPYC, Intel Xeon).", "r²SCAN+rVV10 single points in our DFT code, with a search for lower electronic states and Bader charges (96 atoms): 1,261 s on 8 vCPUs (Intel Xeon).", "the phases, bands and saddle relaxed again in r²SCAN, in our DFT code, with steps from PET-MAD (96 atoms): 6,071 s on 8 vCPUs (Intel Xeon).", "r²SCAN single points in our DFT code, with a search for lower electronic states (96 atoms): 677 s on 8 vCPUs (Intel Xeon).", "the phases, bands and saddle relaxed again in PBEsol, in our DFT code, with steps from PET-MAD (96 atoms): 8,927 s on 8 vCPUs (Intel Xeon).", "PBEsol single points in our DFT code, with a search for lower electronic states (96 atoms): 1,501 s on 8 vCPUs (Intel Xeon).", "the phases, bands and saddle relaxed again in LDA, in our DFT code, with steps from PET-MAD (96 atoms): 3,809 s on 8 vCPUs (Intel Xeon).", "LDA single points in our DFT code, with a search for lower electronic states (96 atoms): 333 s on 8 vCPUs (AMD EPYC).", "HSE06 single points in our DFT code, with a search for lower electronic states (96 atoms): 6,745 s on 16 vCPUs (Intel Xeon).", "r²SCAN+rVV10 single points in our DFT code, with a search for lower electronic states and Berry phases (96 atoms): 1,638 s on 16 vCPUs (Intel Xeon).", "r²SCAN single points in our DFT code, with a search for lower electronic states and Berry phases (96 atoms): 2,244 s on 8 vCPUs (Intel Xeon).", "PBEsol single points in our DFT code, with a search for lower electronic states and Berry phases (96 atoms): 1,188 s on 8 vCPUs (Intel Xeon).", "LDA single points in our DFT code, with a search for lower electronic states and Berry phases (96 atoms): 1,656 s on 8 vCPUs (Intel Xeon).", "HSE06 single points in our DFT code, with a search for lower electronic states (96 atoms): 31 s on one H100."]}